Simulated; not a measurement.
{"formula": "Ba2LaInS5", "space_group": "Cmc2_1", "property": "large polarons", "method": {"name": "r²SCAN+rVV10, by Fröhlich's model and Feynman's solution of it, from the band masses, the Born charges and the vibrations at Γ, with the response to a field in r²SCAN", "program": "dft", "known_error": "In our tests on six simple semiconductors and halides, the electrons' coupling lay within 20% of the value that follows from measurements in five (listed by Devreese, arXiv:cond-mat/0004497) and was half of it in CuCl (whose measured phonon we took from memory), and holes, edges of d or f bands and compounds of Pb, Bi or Po weren't tested."}, "notes": ["Spin–orbit coupling is left out. Where an edge is made of the levels of In, other than s levels, it can change that carrier's mass severalfold, and the other values change with the mass.", "Masses are in electron masses, at the polar phonons' energy from each band edge, and α is the Fröhlich coupling. The model leaves out short-range forces, which can trap a carrier whatever its α.", "The remaining notes are on the crystal's structure and ground state.", "The gap in r²SCAN+rVV10 is typically 20 to 30% too narrow, by our tests."], "structure": {"cell": {"a": 4.232, "b": 18.173, "c": 12.894}, "sites": [["Ba", "4a", 0, 0.1118, 0], ["Ba", "4a", 0, 0.1312, 0.3706], ["La", "4a", 0, 0.2122, 0.6669], ["In", "4a", 0, 0.4569, 0.2416], ["S", "4a", 0, 0.0461, 0.6359], ["S", "4a", 0, 0.2882, 0.0197], ["S", "4a", 0, 0.3214, 0.3154], ["S", "4a", 0, 0.365, 0.6831], ["S", "4a", 0, 0.493, 0.9148]], "relaxed_in": "r²SCAN+rVV10", "starting_structure": "a calculated one from the Alexandria database"}, "values": {"electron_frohlich_coupling": 1.47, "electron_polaron_binding_meV": 45, "electron_polaron_mass_m_e": 0.44, "hole_frohlich_coupling": 2.82, "hole_polaron_binding_meV": 89, "hole_polaron_mass_m_e": null, "mean_longitudinal_polar_phonon_meV": 30}, "ground_state": {"method": "r²SCAN+rVV10", "program": "dft", "energy_above_hull_meV_per_atom": 24, "magnetic_order": "none"}, "notes_on_the_results": {"notes": ["ε∞ is 5.44 and ε₀ is 14.3, and 1/ε∞ − 1/ε₀, as a mean over directions, is 0.113. The longitudinal polar modes that screen most lie between 14 and 42 meV. One mean stands for them only roughly.", "Electrons, at Γ: the conductivity mass is 0.33, and α uses ⟨√m⟩² = 0.35. Summed over the polar modes, α is 1.47, and with a mean phonon of 30 meV the length √(ħ/2mω) is 19.2 Å. The polaron is bound by 44.6 meV, and its mass is 0.44.", "Holes, at Γ: the conductivity mass is 1.1, and α uses ⟨√m⟩² = 1.4. Summed over the polar modes, α is 2.82, and with a mean phonon of 30 meV the length √(ħ/2mω) is 9.5 Å. The polaron is bound by 88.9 meV, and its mass is 2.8. With the band's anisotropy, the coupling adds to the polaron's mass, to first order, as α = 4.50 would in a round band. By direction and band, the masses run from about 0.28 to 4.3 or more, so one mass stands for them only roughly. The band is no ellipsoid, and by a rough estimate its warping could change the polaron's mass by over a fifth. So the polaron's mass counts as no value.", "Each band within 0.12 eV of an edge is calculated out to 0.4 Å⁻¹ from it, and interpolated smoothly between the calculated directions. The conductivity mass is from the carriers' mean squared speed in those bands, by Boltzmann's weights. Their kT is set to two fifths of the phonons' energy, so that a parabolic band's current would be carried at that energy.", "For the coupling and the range of masses, a band is taken as a parabola in each direction, which understates α and the polaron's mass where it flattens further out. Where it doesn't reach the phonons' energy, the parabola is fitted where it comes nearest to that, and is rough. In the coupling, a split-off band counts by its Boltzmann factor at 300 K, or is left out if it's over 0.04 eV away and flat in some direction. A polaron's mass is the conductivity mass times the factor that Feynman's whole solution gives for the ellipsoid that best fits its band."]}, "run_times": {"this_property": ["r²SCAN+rVV10 finite-difference Γ-point phonons with their ground state (18 atoms, 40 k-points): 3.9 min on 16 vCPUs (AMD EPYC).", "r²SCAN DFPT permittivity and Born charges with their ground state (18 atoms, 40 k-points, further k-points of its own for the field's response): 45 s on 16 vCPUs (AMD EPYC).", "r²SCAN+rVV10 single point with band energies (18 atoms, 20 k-points, bands at 56 k-points): 22 s on 16 vCPUs (AMD EPYC).", "r²SCAN+rVV10 single point with band energies (18 atoms, 20 k-points, bands at 169 k-points): 3.6 min on 4 vCPUs (Intel Xeon).", "Together these used 95 vCPU-minutes."]}}